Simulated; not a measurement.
{"formula": "Sr2Pd7In12", "space_group": "P-6", "property": "Bader charges", "method": {"name": "r²SCAN, with Bader's analysis of the density", "program": "our DFT code", "known_error": "In our tests on over 100 crystals, our DFT code's and VASP's mean charges of an element differed by 0.01 e in the median, and by about 0.3 e at most, in perchlorates, where our DFT code's match a calculation with all the electrons."}, "notes": ["Sites are numbered by element in the order of the structure's list, and are given only where an element's atoms differ by 0.05 e or more.", "A Bader charge is not an oxidation state: in a salt it's usually smaller, and in an alloy it also counts how the atoms share the space.", "Our own script averages the atoms' charges, and gives any maximum of the density on a bond between two like atoms of a non-metal or metalloid to those atoms.", "Electrons between the atoms, as in an electride, count as an atom's unless the density has a maximum there."], "values": {"mean_charges_e": {"Sr": 1.41, "Pd": -0.89, "In": 0.29}, "charges_of_unlike_sites_e": {"Pd1": -0.78, "Pd2": -0.85, "Pd3": -0.97, "In1": 0.16, "In2": 0.35, "In3": 0.19, "In4": 0.44}, "mean_basin_volumes_Å3": {"Sr": 20.1, "Pd": 22.9, "In": 21.1}}, "structure": {"cell": {"a": 10.865, "c": 4.438}, "sites": [["Sr", "1a", 0, 0, 0], ["Sr", "1d", "1/3", "2/3", 0.5], ["Pd", "1e", "2/3", "1/3", 0], ["Pd", "3j", 0.0279, 0.4542, 0], ["Pd", "3k", 0.2485, 0.235, 0.5], ["In", "3j", 0.1436, 0.7458, 0], ["In", "3j", 0.3749, 0.1954, 0], ["In", "3k", 0.0257, 0.2801, 0.5], ["In", "3k", 0.5435, 0.4195, 0.5]], "relaxed_in": "r²SCAN", "starting_structure": "a calculated one from the Alexandria database"}, "ground_state": {"method": "r²SCAN", "program": "our DFT code", "energy_above_hull_meV_per_atom": 32, "magnetic_order": "none"}, "run_times": {"this_property": ["Our DFT code, r²SCAN single point with Bader charges (21 atoms, 275 k-points): 51 s on 16 vCPUs (Intel Xeon)."]}}